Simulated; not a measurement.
{"formula": "ZrSb2", "space_group": "Pnnm", "property": "Bader charges", "method": {"name": "r²SCAN, with Bader's analysis of the density", "program": "our DFT code", "known_error": "In our tests on over 100 crystals, our DFT code's and VASP's mean charges of an element differed by 0.01 e in the median, and by about 0.3 e at most, in perchlorates, where our DFT code's match a calculation with all the electrons."}, "notes": ["Sites are numbered by element in the order of the structure's list, and are given only where an element's atoms differ by 0.05 e or more.", "A Bader charge is not an oxidation state: in a salt it's usually smaller, and in an alloy it also counts how the atoms share the space.", "Our own script averages the atoms' charges, and gives any maximum of the density on a bond between two like atoms of a non-metal or metalloid to those atoms.", "Electrons between the atoms, as in an electride, count as an atom's unless the density has a maximum there.", "The values leave out spin–orbit coupling."], "structure": {"cell": {"a": 10.059, "b": 15.064, "c": 3.924}, "sites": [["Zr", "4g", 0.0198, 0.2509, 0], ["Zr", "4g", 0.1689, 0.5071, 0], ["Sb", "4g", 0.1163, 0.0582, 0], ["Sb", "4g", 0.2714, 0.6978, 0], ["Sb", "4g", 0.3366, 0.3408, 0], ["Sb", "4g", 0.4883, 0.8976, 0]], "relaxed_in": "r²SCAN", "starting_structure": "a measured one from the Crystallography Open Database"}, "values": {"mean_charges_e": {"Zr": 1.42, "Sb": -0.71}, "charges_of_unlike_sites_e": {"Sb1": -0.52, "Sb2": -0.57, "Sb3": -0.61, "Sb4": -1.14}, "mean_basin_volumes_Å3": {"Zr": 15.7, "Sb": 29.3}}, "ground_state": {"method": "r²SCAN", "program": "our DFT code", "energy_above_hull_meV_per_atom": 0, "magnetic_order": "none"}, "run_times": {"this_property": ["Our DFT code, r²SCAN single point with Bader charges (24 atoms, 168 k-points): 40 s on 16 vCPUs (AMD EPYC)."]}}